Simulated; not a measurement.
{"step": "CHCO* → CH* + CO*", "face": "Pt(111)", "about": "Part of a network of reactions for the thermal atomic layer deposition of Pt on itself. The slab was cut from the crystal at rev-vdW-DF2's lattice (a = 3.954 Å), and is 6.8 Å thick, with its lowest 50% of atoms held. In rev-vdW-DF2's tests of this slab with Cl, CO and an adatom, a finer k-mesh than the energies' moved an energy of adsorption by up to 0.02 eV (1.5%), a wider cell (where the site was the same) by 0.03 eV (1.7%), and more held layers by 0.04 eV (2.7%), where the percentages are of those energies' mean size.", "method": "Plane-wave PAW DFT in our DFT code. rev-vdW-DF2 made the structures and vibrations, from starts that learned potentials proposed, and r²SCAN+rVV10, optB88-vdW and RPBE are single points on those structures. optB88-vdW is close kin to rev-vdW-DF2, so their agreement shows little, and RPBE has no dispersion, so it binds large fragments too weakly. A star marks what is adsorbed. Each fragment is alone in its cell on a clean face, where a film that grows is crowded and rough. Energies are electronic, with no zero-point energy unless they say so. The slab is Pt76, with its lowest 38 atoms held, in a cell of 1.29 nm² by 22.5 Å, with a dipole correction. Its k-mesh is 2×2 shifted for structures and 3×3 shifted for energies, which are extrapolated from a Gaussian smearing of 0.2 eV. Each energy had a search for lower electronic states. rev-vdW-DF2's also tested for a magnet, and the other methods have spin only where it found one. Wavenumbers are with the slab held still, so by the reduced mass the stretch of a bond to one of its atoms is too low, by up to about half where that atom is much the lighter. Reactants and products are each at their lowest found, and apart, from runs that aren't among those timed here. Atoms count as bonded within 1.22 times the sum of their covalent radii plus 0.1 Å, and hollows of different stacking aren't told apart.", "search": "The learned potential PET-MAD began 18 scans and 40 guesses with the bonds half made, and refined the lowest, which it also tried at 24 other places. Another learned potential climbed from 32 copies of the lowest tops. DFT tried 3 of the lowest paths, and a lower one may exist. Moves between sites and conformers are taken to be faster than the step. One calculator jumped between all these structures, which is the likely cause of any warning on its trajectory's energy.", "known_errors": ["Against 15 barriers of small molecules on Ru, Rh, Ir and NiAl, derived from measurements (three are those of functionals that match molecular beams, one of them RPBE), the mean absolute error was 0.41 eV (46% of the mean size) in rev-vdW-DF2, 0.50 (55%) in r²SCAN+rVV10, 0.35 (39%) in optB88-vdW and 0.16 (18%) in RPBE. On average rev-vdW-DF2 put the 7 from the gas 0.56 eV (77%) too low, the 5 splittings on the surface 0.29 eV (31%) too low and the 3 recombinations 0.28 eV (22%) too high. In rev-vdW-DF2, 29 differences between them of over 0.2 eV (0.87 on average) were 58% off, and 86% had the right sign. So rev-vdW-DF2 missed our pass mark (0.2 eV and 25%, with differences under 50% off and 85% right in sign). RPBE met it. Trends between faces are barely tested. No measured case had a halogen, a precursor or a large ligand, or was on Mo or a silicide.", "A random 162 steps were searched again on PET-MAD alone, about three times as hard and from another seed. In rev-vdW-DF2 its top was over 0.1 eV lower (about 14% of a typical barrier) in 24, and that much higher in 11. Only 10 of the lower ones were converged saddles that lead to the products, and those were at most 0.5 eV lower.", "As a test of the program alone, VASP made r²SCAN+rVV10 single points on the same structures for 1099 steps of smaller fragments without spin. Its barriers differed from our DFT code's by a mean 0.004 eV (0.6% of their mean size), and by at most 0.03."], "outcome": "The top is a saddle that was converged on DFT's forces, with a negative curvature along its mode. DFT relaxations from its two sides gave the structures before and after it. Those could stop at 0.05 eV/Å, so either may be a shelf and no true minimum.", "top_above_the_reactants_eV": {"rev-vdW-DF2": 0.75, "r²SCAN+rVV10": 0.69, "optB88-vdW": 0.79, "RPBE": 0.76, "range": "0.10 eV, 13% of their mean size (0.10 eV without RPBE)"}, "reaction_energy_eV": {"rev-vdW-DF2": -1.0, "r²SCAN+rVV10": -1.16, "optB88-vdW": -0.95, "RPBE": -0.95, "range": "0.21 eV, 21% of their mean size (0.21 eV without RPBE)", "signs": "agree"}, "rates": {"about": "By transition-state theory, at kT/h over the highest in free energy of the top and the two sides, with no tunnelling, diffusion or count of equivalent paths. Where two fragments meet, a constant is per site, and is to be multiplied by both coverages. The adsorbate's atoms vibrate harmonically on a rigid slab, with imaginary modes and those under 50 cm⁻¹ raised to that, which understates the entropy of what is loosely bound.", "°C": [200, 300, 400], "forward": {"rev-vdW-DF2_zero_point_change_to_the_top_eV": -0.07, "rev-vdW-DF2_prefactor_over_the_top_at_300_°C_per_s": "2.0e+13", "log10_rate_constant_per_s": {"rev-vdW-DF2": [6.0, 7.4, 8.3], "r²SCAN+rVV10": [6.7, 7.9, 8.8], "optB88-vdW": [5.6, 7.0, 8.0], "RPBE": [5.9, 7.3, 8.2], "range": [1.1, 0.9, 0.8], "range_without_RPBE": [1.1, 0.9, 0.8]}}, "backward": {"rev-vdW-DF2_zero_point_change_to_the_top_eV": -0.02, "rev-vdW-DF2_prefactor_over_the_top_at_300_°C_per_s": "2.1e+13", "log10_rate_constant_per_s": {"rev-vdW-DF2": [-5.2, -1.9, 0.4], "r²SCAN+rVV10": [-6.2, -2.8, -0.4], "optB88-vdW": [-5.0, -1.8, 0.5], "RPBE": [-4.8, -1.6, 0.7], "range": [1.4, 1.2, 1.1], "range_without_RPBE": [1.2, 1.0, 0.9]}}}, "in_rev-vdW-DF2": {"apart": {"CHCO*": "C to 2 Pt; C to 1 Pt", "CH*": "C to 3 Pt", "CO*": "C to 3 Pt"}, "along_the_path": {"before": {"eV_against_the_top_on_the_structures_mesh": -0.73, "parting_C1–C3_Å": 1.47, "bonded": "C to 2 Pt; C to 1 Pt"}, "top": {"eV_against_the_top_on_the_structures_mesh": 0.0, "parting_C1–C3_Å": 1.87, "bonded": "C to 3 Pt; C to 1 Pt"}, "after": {"eV_against_the_top_on_the_structures_mesh": -1.51, "parting_C1–C3_Å": 3.49, "bonded": "C to 3 Pt (×2)"}}, "at_the_top": {"bonds_to_the_slab_Å": {"C1–Pt(s)": [2.0, 2.0, 2.41], "C3–Pt(s)": [1.9]}, "own_bonds_Å": {"C1–H2": 1.1, "C1–C3": 1.87, "C3–O4": 1.17}, "bader_charge_e": -0.17, "bader_charges_e": {"C1": -0.25, "H2": 0.13, "C3": 1.01, "O4": -1.06}, "work_function_eV": {"clean": 5.95, "with_it": 5.8}, "d_band_centre_of_the_bonded_atoms_when_clean_eV": -2.18, "largest_move_of_a_slab_atom_Å": 0.26, "wavenumbers_cm-1": "525i 40 137 261 391 440 508 589 676 918 1910 2962", "structure_Å": "C1 0.00 0.00 1.36; H2 0.26 -0.35 2.37; C3 -1.03 1.40 2.04; O4 -1.20 1.62 3.18; Pt(s) -1.26 1.69 0.18; Pt(s) 1.49 0.45 0.11; Pt(s) -0.86 -1.30 0.11"}}, "run_times": ["a search for a fragment's poses with the learned potential PET-MAD (80 atoms): 641 s on 16 vCPUs (Intel Xeon).", "a search for a step's saddles with the learned potential PET-MAD (80 atoms): 1,035 s on 16 vCPUs (Intel Xeon).", "rev-vdW-DF2 search for a saddle and its ends in our DFT code, with the learned potential PET-MAD choosing the steps, 2 runs (80 atoms): 853 to 1,107 s each on 16 vCPUs (AMD EPYC).", "rev-vdW-DF2 relaxation of a slab in our DFT code (76 atoms): 85 s on 16 vCPUs (Intel Xeon).", "rev-vdW-DF2 single point on a slab in our DFT code, with a search for lower electronic states, 3 runs (76 to 80 atoms): 46 to 482 s each on 16 vCPUs (AMD EPYC, Intel Xeon).", "r²SCAN+rVV10 single point on a slab in our DFT code, with a search for lower electronic states, 2 runs (76 to 80 atoms): 208 to 308 s each on 16 vCPUs (AMD EPYC, Intel Xeon).", "optB88-vdW single point on a slab in our DFT code, with a search for lower electronic states, 2 runs (76 to 80 atoms): 71 to 150 s each on 16 vCPUs (AMD EPYC, Intel Xeon).", "RPBE single point on a slab in our DFT code, with a search for lower electronic states, 2 runs (76 to 80 atoms): 78 to 82 s each on 16 vCPUs (AMD EPYC).", "searches for saddles and their ends with a learned potential, and not DFT (80 atoms): 23 s on one shared H100.", "rev-vdW-DF2 force constants of an adsorbate by finite differences in our DFT code (80 atoms): 623 s on 16 vCPUs (AMD EPYC)."]}